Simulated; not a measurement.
{"formula": "MgAu2Ga", "space_group": "P6_3/mmc", "property": "phonon-limited electrical resistivity", "method": {"name": "Harmonic phonons and their coupling to the electrons by linear response in PBEsol, with spin–orbit coupling, and then the Boltzmann equation, whose result our own script scales to the converged plasma energy", "program": "dft", "known_error": "In our tests on 16 heavy metals it gave 0.6 to 1.3 times the measured resistivities, and typically 0.85 times."}, "notes": ["The mesh of phonons stands for a supercell 13 Å wide. The electrons' smearing of 0.4 eV, with which the phonons were calculated, can hide a weak charge-density wave. For the sums over the Fermi surface, the phonons and their coupling were interpolated onto a much denser mesh.", "The resistivity that is given without an axis is the inverse of the conductivity's mean over directions, the mean free path is a mean too, and the plasma energy a root mean square.", "The wire is a square one along the best of three directions at right angles, whose walls scatter every electron diffusely. Wires in other directions may differ: in our two tests on cubic metals, they gave up to 7% more in NiAl, and about twice as much in ReO₃.", "In our tests on 19 superconductors, which were without spin–orbit coupling, λ in PBEsol missed the value inferred from experiment by a factor of 1.4 on average.", "It's in PBEsol since the DFT code's linear response in r²SCAN doesn't take spin–orbit coupling."], "caution": "Some of these results are doubtful; see the notes after them.", "structure": {"cell": {"a": 4.387, "c": 8.682}, "sites": [["Mg", "2c", "1/3", "2/3", 0.25], ["Au", "4f", "1/3", "2/3", 0.5897], ["Ga", "2a", 0, 0, 0]], "relaxed_in": "r²SCAN", "starting_structure": "a measured one from the Crystallography Open Database"}, "values": {"resistivity_300K_microohm_cm": 9.2, "resistivity_by_axis_300K_microohm_cm": {"a": 7.2, "c": 20}, "resistivity_rise_300K_percent_per_K": 0.35, "resistivity_77K_microohm_cm": 1.9, "resistivity_of_8nm_wire_along_best_of_three_axes_300K_microohm_cm": 18, "current_weighted_mean_free_path_300K_nm": 16, "drude_lifetime_300K_fs": 14, "electronic_thermal_conductivity_by_wiedemann_franz_300K_W_per_m_K": 80, "plasma_energy_eV": 6.1, "plasma_energy_by_axis_eV": {"a": 6.9, "c": 4.1}, "root_mean_square_fermi_speed_1e6_m_per_s": 1.07, "states_of_both_spins_at_fermi_level_per_eV_per_atom": 0.22, "electron_phonon_coupling_lambda": 0.29, "transport_electron_phonon_coupling": 0.3, "phonon_energy_below_which_half_of_the_transport_coupling_lies_meV": 8.7, "phonon_energy_below_which_half_of_the_resistivity_at_77K_lies_meV": 8.3}, "ground_state": {"method": "r²SCAN", "program": "dft", "energy_above_hull_meV_per_atom": 0, "magnetic_order": "none"}, "notes_on_the_results": {"notes": ["The values aren't for the structure given, but for the one to which it relaxes again in PBEsol without spin–orbit coupling, where its volume is 1.3% smaller.", "In μΩ cm, the resistivity is 1207 times the transport coupling, λ_tr, over the square of the plasma energy in eV, times 0.98 for how fully 300 K excites the phonons, and times 0.98 for the rest: the current favours the states that scatter least, and the bands change within kT of the Fermi level. The rise with temperature and the value at 77 K are by Ziman's formula, which at 77 K lay 10 to 80% above the full Boltzmann equation in our tests.", "The mean free path isn't scaled to the converged plasma energy, and its convergence with the mesh for the Fermi surface wasn't checked. With an eighth of the points on the mesh for the Fermi surface, the resistivity comes out 2% higher, and changes by up to 2% along single directions, and the wire's differs by under 1%. The full mesh's density of states is within 3% of the converged one. The phonons' own mesh wasn't refined. At q = (0.5, 0, 0) and q = (0.5, 0, 0.5) in the reciprocal axes of the cell that is given, where a distortion would double the primitive cell, the phonons are merely interpolated, so an instability there could be missed."]}, "run_times": {"this_property": ["PBEsol single point, 2 runs (8 atoms): 5 s (81 k-points) and 11 s (726 k-points) on 4 vCPUs (AMD EPYC).", "PBEsol relaxation (8 atoms, 405 k-points, 6 steps): 16 s on 4 vCPUs (AMD EPYC).", "PBEsol+SOC DFPT electron–phonon coupling with its ground state, Boltzmann resistivity and Eliashberg equations (8 atoms, 486 k-points, 18-point q-mesh, 9,216-point fine k- and q-mesh): 2.0 h on 60 vCPUs (AMD EPYC).", "Together these used 119 vCPU-hours."]}}